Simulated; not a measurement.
{"formula": "MnPd7Te2", "space_group": "I4/mmm", "property": "magnetocrystalline anisotropy and orbital moments", "method": {"name": "r²SCAN with spin–orbit coupling, in the projected form, by second variation, summed by tetrahedra", "program": "dft", "known_error": "On 20 ferromagnetic metals in our tests, given their measured structures and orders, it had the measured easy direction for 16 and the anisotropy constant within a factor of two for 10, but another order can reverse its sign. r²SCAN has no unique form for spins that can tilt. On 60 random magnets with small cells, in the DFT code but with smearing, older PAW data and coarser k-meshes, the spin–orbit part in its multicollinear form, which we trust less, differed from the projected form's by a median of 21%, and had the other sign for 6. In the projected form, second variation came within 10% of self-consistent runs for 56 of the 58 of those that had both."}, "notes": ["These values belong to the calculated collinear order, which may well not be the real one, and another order would have others.", "The anisotropy is for 0 K, and includes the dipolar energy. We haven't tested the orbital moments against measurements.", "An element's sites are numbered as they come in the structure.", "The remaining notes are on the crystal's structure and ground state.", "r²SCAN can give a metal moments that are too large, or that the real one lacks, and can choose the wrong order."], "caution": "The crystal's structure or ground state is in some doubt; see the notes after the results.", "values": {"anisotropy_constant_MJ_per_m3": -0.13, "anisotropy_energy_meV_per_magnetic_atom": -0.15, "easy_plane_at_right_angles_to": "c", "direction_is_clear_of_the_k_point_error": true, "field_that_turns_it_out_of_the_plane_T": 1.1, "spin_magnetisation_T": 0.31, "orbital_moments_μB": {"spins along c": {"Mn": 0.015, "Pd1": 0.004, "Pd3": 0.005}, "spins along a": {"Mn": 0.013, "Pd1": 0.005, "Pd3": 0.005}}}, "structure": {"cell": {"a": 3.998, "c": 22.26}, "sites": [["Mn", "2a", 0, 0, 0], ["Pd", "2b", 0, 0, 0.5], ["Pd", "4d", 0, 0.5, 0.25], ["Pd", "8g", 0, 0.5, 0.0857], ["Te", "4e", 0, 0, 0.3345]], "relaxed_in": "r²SCAN", "starting_structure": "a calculated one from the Alexandria database"}, "ground_state": {"method": "r²SCAN", "program": "dft", "energy_above_hull_meV_per_atom": 43, "magnetic_order": "ferromagnetic", "kind_of_order_is_decided_in_this_method": false}, "notes_on_the_results": {"notes": ["Spin–orbit coupling is added to the collinear state by second variation. In r²SCAN the spin moments within atomic spheres are Mn 4.28, Pd1 0.12, Pd3 0.09 μB.", "The spins lie in the plane at right angles to c. Along c they cost 0.147 meV per magnetic atom more, so K = −0.132 MJ/m³, to within about 0.010 from the k-points and how they are summed.", "In meV per magnetic atom, the energy along a less that along c is made of −0.085 from spin–orbit coupling in second variation with smearing, +0.017 from removing the smearing and −0.079 from the dipolar fields between the atoms (without a sample's shape). Half the change in each element's spin–orbit energy is Mn +0.049, Pd −0.152, Te +0.016. That splits what two elements cause together equally between them, and would add up to the first part if second order were exact.", "Orbital moments are means over a site's atoms, projected on orthogonalised (Löwdin) atomic orbitals, in second variation, and positive where parallel to the atom's spin.", "As a magnet it has no easy axis, and so no magnetic hardness.", "The dipolar part is summed over the spin density of the run without spin–orbit coupling. It leaves out each atom's field on itself, taking an atom to be all the points that lie nearest to it.", "In its projected form, r²SCAN sees the spin density only along the direction that is being tested, so a tilt of the spins away from that direction has no exchange field.", "The finest k-mesh has 2,304 points. The directions' energies are summed on it by tetrahedra, which have no smearing but converge more slowly with the k-mesh. The density, the spin and orbital moments and the elements' shares have a Gaussian smearing of 0.1 eV. The PAW data and the cutoff, of 528 eV, are the defaults of the DFT code.", "The remaining notes are on the crystal's structure and ground state.", "The magnetic order is undecided, since the lowest states are too close to rank with confidence.", "A non-collinear magnetic order, of which none was calculated, is likely to be lower."]}, "run_times": {"this_property": ["r²SCAN single point (10 atoms, 288 k-points, spin-polarised): 23 s on 4 vCPUs (Intel Xeon).", "NumPy and SciPy, dipolar sum over the spin density: 6 s on 4 vCPUs (Intel Xeon).", "r²SCAN single point with force-theorem magnetic anisotropy, continued from the converged state (10 atoms, 288 k-points, 2,304-point k-mesh for the non-self-consistent bands, spin-polarised): 4.3 min on 4 vCPUs (Intel Xeon).", "Together these used 19 vCPU-minutes."]}}